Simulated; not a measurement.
{"formula": "Ba2YCu3O7", "space_group": "Pmmm", "property": "the elastic constants, and the bulk, shear and Young's moduli", "method": {"name": "small strains, starting from the crystal as relaxed in r²SCAN+D3", "program": "our DFT code", "run_in": "r²SCAN+D3", "as_run": ["Our DFT code strained the relaxed crystal, in r²SCAN+D3."], "by_quantity": ["bulk modulus: r²SCAN+D3, Hill's mean"], "in_general": "The cell is strained slightly along each independent direction, its atoms are relaxed, and the elastic constants are read from the stresses, in the ground state's own method and magnetic order. The moduli are Hill's means for a dense polycrystal at 0 K. They say how a perfect crystal gives at first, and nothing of when it yields or breaks. Our DFT code, VASP or ABINIT gives the forces and stresses, and our own scripts fit the constants to them. Outside our DFT code they also relax the atoms, and they correct VASP's stress for its cutoff.", "caveats": ["The ground state's runs didn't search the filling of the open d or f shell, so a state of lower energy, perhaps with a gap, may have been missed."]}, "notes": ["Our DFT code strained the relaxed crystal, in r²SCAN+D3."], "values": {"bulk_modulus_in_GPa": 132, "shear_modulus_in_GPa": 68, "Young's_modulus_in_GPa": 175}, "structure": {"cell": {"a": 3.807, "b": 3.858, "c": 11.561}, "sites": [["Ba", "2q", 0, 0, 0.318], ["Y", "1a", 0, 0, 0], ["Cu", "1h", 0.5, 0.5, 0.5], ["Cu", "2t", 0.5, 0.5, 0.146], ["O", "1d", 0.5, 0, 0.5], ["O", "2r", 0, 0.5, 0.1226], ["O", "2s", 0.5, 0, 0.1228], ["O", "2t", 0.5, 0.5, 0.3403]], "relaxed_in": "r²SCAN+D3", "starting_structure": "a measured one from the Crystallography Open Database"}, "notes_on_the_results": {"notes": ["Elastic constants in GPa (atoms relaxed under strains of about 2%, x along a and y in the plane of a and b): C₁₁ = 246, C₁₂ = 130, C₁₃ = 71.4, C₂₂ = 276, C₂₃ = 67.5, C₃₃ = 177, C₄₄ = 60.2, C₅₅ = 49.6, C₆₆ = 99.8.", "A polycrystal, by Hill's mean: bulk modulus 132 GPa, shear modulus 68.2 GPa, Young's modulus 175 GPa, Poisson's ratio 0.28."]}, "run_times": {"this_calculation": ["Our DFT code, r²SCAN+D3 relaxation in a fixed cell for the elastic constants, 7 runs (26 atoms, 10×10×10 k-mesh, spin-polarised): from 7.2 min (4 steps) to 24 min (7 steps) on 16 vCPUs, summing to 2.3 h."]}}